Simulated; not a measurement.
{"material": "Au(111) on Pt-ended PtCoO₂(0001) (delafossite structure)", "family": "metal films on metallic oxides", "design": {"metal": "Au(111)", "substrate": "PtCoO2(0001):Pt"}, "interface": "Au(111) on Pt-ended PtCoO₂(0001) (delafossite structure)", "metal_structure": "fcc", "model": "A clean film on a clean face, at 0 K. It is strained to a common cell with at least six of its atoms to a layer, and never to a smaller one or a multiple of that, even where the two lattices match, so it usually meets the face at many different sites. The work of adhesion is the work to part them, or twice the metal's surface energy if that is less. The contact angle follows from it by the Young–Dupré equation.", "method": "r²SCAN+rVV10 with PAW at 450 eV, in the DFT code. The learned potential PET-MAD searched for the face's reconstruction and the film's placing, and DFT relaxed the lowest that it found, with the ceramic's lower half held and the film's outer layers rigid. There is no dipole correction. Each material's crystal and surface energy, and an insulator's band edges, were calculated once beforehand, and aren't among this design's timed runs.", "check_against_measurements": {"summary": "No measurement of wetting was found for these crystals, so the values are unchecked. On insulating oxides and halides, the same method's changes were 0.73 J/m² off, against 0.84 for predicting none.", "properties": {}}, "warnings": ["This face's ending names its highest atoms, or an ionic crystal's highest cation, which needn't make up its whole outer plane."], "caution": "Some of these results are doubtful; see the notes after them.", "work_of_adhesion_J_per_m2": 2.45, "work_to_part_J_per_m2": 3.76, "work_to_part_before_sides_relax_J_per_m2": 3.79, "work_to_part_by_PET_MAD_J_per_m2": 2.98, "given_back_as_sides_relax_J_per_m2": {"film": 0.02, "ceramic": 0.01}, "contact_angle_degrees": 0, "metal_surface_energy_J_per_m2": 1.22, "ceramic_surface_energy_mean_of_both_faces_J_per_m2": 2.87, "first_layer_above_highest_ceramic_atom_angstrom": 2.44, "first_layer_to_nearest_ceramic_atom": {"Au–Pt": {"least_angstrom": 2.61, "mean_angstrom": 2.69, "film_atoms": 7, "film_atoms_near_the_least": 7, "near_means_within_angstrom": 0.35}, "Au–O": {"least_angstrom": 4.65, "mean_angstrom": 4.67, "film_atoms": 7, "film_atoms_near_the_least": 7, "near_means_within_angstrom": 0.35}, "Au–Co": {"least_angstrom": 5.41, "mean_angstrom": 5.59, "film_atoms": 7, "film_atoms_near_the_least": 7, "near_means_within_angstrom": 0.35}}, "in_the_top_angstrom_of_a_cell_of_the_bare_face": "1 Pt", "area_angstrom2": 47.9, "film_principal_strains": [-0.0303, -0.0303], "angle_as_laid_between_film_shortest_in_plane_bond_and_face_shortest_repeat_degrees": 21.8, "k_mesh": [4, 4, 1], "crystals": ["PtCoO₂ is indexed in R-3m, with a = 2.811 Å, c = 17.763 Å, as DFT relaxed it. It started from the Materials Project's entry mp-19210, which PET-MAD relaxed first."], "structure_relaxed_by_PET_MAD": {"cell_angstrom": [[-7.028, 2.435, 0.0], [-5.623, -4.869, 0.0], [0.0, 0.0, 30.82]], "elements": ["Pt", "Pt", "Pt", "Pt", "Pt", "Pt", "Pt", "O", "O", "O", "O", "O", "O", "O", "Co", "Co", "Co", "Co", "Co", "Co", "Co", "O", "O", "O", "O", "O", "O", "O", "Pt", "Pt", "Pt", "Pt", "Pt", "Pt", "Pt", "O", "O", "O", "O", "O", "O", "O", "Co", "Co", "Co", "Co", "Co", "Co", "Co", "O", "O", "O", "O", "O", "O", "O", "Au", "Au", "Au", "Au", "Au", "Au", "Au", "Au", "Au", "Au", "Au", "Au", "Au", "Au", "Au", "Au", "Au", "Au", "Au", "Au", "Au", "Au", "Au", "Au", "Au", "Au", "Au", "Au"], "positions_angstrom": [[-8.407, -3.238, 15.39], [-7.041, -0.785, 15.384], [-5.621, -3.238, 15.405], [-4.229, -0.818, 15.417], [-9.831, -0.839, 15.383], [-1.442, -0.825, 15.389], [-5.628, 1.625, 15.392], [-8.443, -3.243, 13.31], [-7.028, -0.814, 13.307], [-5.629, -3.246, 13.313], [-4.213, -0.808, 13.318], [-9.84, -0.8, 13.307], [-1.398, -0.808, 13.31], [-5.619, 1.626, 13.311], [-9.842, -2.43, 12.354], [-8.433, 0.003, 12.352], [-7.032, -2.435, 12.354], [-5.621, 0.001, 12.357], [-4.22, -2.43, 12.358], [-2.812, 0.001, 12.357], [-7.027, 2.437, 12.355], [-4.216, 0.814, 11.388], [-8.435, -1.62, 11.386], [-7.029, -4.058, 11.387], [-5.625, -1.62, 11.388], [-11.245, -1.617, 11.386], [-2.812, -1.62, 11.388], [-7.024, 0.814, 11.387], [-4.217, 0.812, 9.377], [-8.434, -1.623, 9.377], [-7.028, -4.058, 9.377], [-5.623, -1.623, 9.377], [-11.245, -1.623, 9.377], [-2.811, -1.623, 9.377], [-7.028, 0.812, 9.377], [-4.214, 0.808, 7.394], [-8.431, -1.626, 7.394], [-7.025, -4.061, 7.394], [-5.619, -1.626, 7.394], [-11.242, -1.626, 7.394], [-2.808, -1.626, 7.394], [-7.025, 0.808, 7.394], [-8.43, -3.25, 6.388], [-7.024, -0.816, 6.388], [-5.619, -3.25, 6.388], [-4.213, -0.816, 6.388], [-9.836, -0.816, 6.388], [-1.402, -0.816, 6.388], [-5.619, 1.619, 6.388], [-9.836, -2.439, 5.5], [-8.43, -0.004, 5.5], [-7.024, -2.439, 5.5], [-5.619, -0.004, 5.5], [-4.213, -2.439, 5.5], [-2.807, -0.004, 5.5], [-7.024, 2.431, 5.5], [-9.32, 1.374, 17.9], [-11.946, 0.344, 17.824], [-14.558, -0.706, 17.896], [-17.158, -1.738, 17.799], [-14.152, 2.07, 17.974], [-9.733, -1.391, 17.953], [-12.346, -2.443, 17.789], [-7.714, 1.152, 20.427], [-10.338, 0.112, 20.426], [-12.942, -0.943, 20.361], [-15.558, -1.986, 20.408], [-12.533, 1.843, 20.42], [-15.153, 0.794, 20.467], [-10.734, -2.682, 20.394], [-6.114, 0.913, 22.952], [-8.724, -0.13, 22.952], [-11.335, -1.174, 22.952], [-13.946, -2.217, 22.952], [-10.933, 1.609, 22.952], [-13.544, 0.565, 22.952], [-16.154, -0.478, 22.952], [-9.327, 1.377, 25.32], [-11.937, 0.334, 25.32], [-14.548, -0.71, 25.32], [-17.158, -1.753, 25.32], [-14.146, 2.073, 25.32], [-9.728, -1.406, 25.32], [-12.339, -2.449, 25.32]]}, "structure_relaxed_by_DFT": {"cell_angstrom": [[-7.028, 2.435, 0.0], [-5.623, -4.869, 0.0], [0.0, 0.0, 30.82]], "elements": ["Pt", "Pt", "Pt", "Pt", "Pt", "Pt", "Pt", "O", "O", "O", "O", "O", "O", "O", "Co", "Co", "Co", "Co", "Co", "Co", "Co", "O", "O", "O", "O", "O", "O", "O", "Pt", "Pt", "Pt", "Pt", "Pt", "Pt", "Pt", "O", "O", "O", "O", "O", "O", "O", "Co", "Co", "Co", "Co", "Co", "Co", "Co", "O", "O", "O", "O", "O", "O", "O", "Au", "Au", "Au", "Au", "Au", "Au", "Au", "Au", "Au", "Au", "Au", "Au", "Au", "Au", "Au", "Au", "Au", "Au", "Au", "Au", "Au", "Au", "Au", "Au", "Au", "Au", "Au", "Au"], "positions_angstrom": [[-8.426, -3.242, 15.386], [-7.038, -0.797, 15.376], [-5.628, -3.244, 15.406], [-4.22, -0.824, 15.408], [-9.83, -0.826, 15.378], [-1.417, -0.82, 15.387], [-5.619, 1.621, 15.382], [-8.443, -3.246, 13.308], [-7.029, -0.818, 13.303], [-5.629, -3.246, 13.317], [-4.214, -0.811, 13.32], [-9.841, -0.804, 13.304], [-1.398, -0.811, 13.308], [-5.621, 1.624, 13.31], [-9.841, -2.433, 12.349], [-8.434, 0.001, 12.348], [-7.031, -2.436, 12.35], [-5.622, -0.001, 12.353], [-4.219, -2.433, 12.354], [-2.812, -0.0, 12.354], [-7.029, 2.436, 12.35], [-4.217, 0.811, 11.382], [-8.435, -1.623, 11.379], [-7.03, -4.059, 11.381], [-5.624, -1.623, 11.382], [-11.247, -1.619, 11.38], [-2.813, -1.622, 11.381], [-7.026, 0.812, 11.38], [-4.217, 0.812, 9.377], [-8.434, -1.623, 9.377], [-7.028, -4.058, 9.377], [-5.623, -1.623, 9.377], [-11.245, -1.623, 9.377], [-2.811, -1.623, 9.377], [-7.028, 0.812, 9.377], [-4.214, 0.808, 7.394], [-8.431, -1.626, 7.394], [-7.025, -4.061, 7.394], [-5.619, -1.626, 7.394], [-11.242, -1.626, 7.394], [-2.808, -1.626, 7.394], [-7.025, 0.808, 7.394], [-8.43, -3.25, 6.388], [-7.024, -0.816, 6.388], [-5.619, -3.25, 6.388], [-4.213, -0.816, 6.388], [-9.836, -0.816, 6.388], [-1.402, -0.816, 6.388], [-5.619, 1.619, 6.388], [-9.836, -2.439, 5.5], [-8.43, -0.004, 5.5], [-7.024, -2.439, 5.5], [-5.619, -0.004, 5.5], [-4.213, -2.439, 5.5], [-2.807, -0.004, 5.5], [-7.024, 2.431, 5.5], [-9.331, 1.402, 17.873], [-11.941, 0.373, 17.806], [-14.542, -0.678, 17.867], [-17.154, -1.71, 17.753], [-14.149, 2.106, 17.942], [-9.726, -1.371, 17.931], [-12.344, -2.416, 17.755], [-7.718, 1.168, 20.347], [-10.343, 0.13, 20.355], [-12.948, -0.928, 20.283], [-15.566, -1.97, 20.329], [-12.539, 1.857, 20.342], [-15.16, 0.809, 20.388], [-10.742, -2.667, 20.314], [-6.112, 0.9, 22.803], [-8.723, -0.144, 22.803], [-11.333, -1.187, 22.803], [-13.944, -2.231, 22.803], [-10.932, 1.595, 22.803], [-13.542, 0.552, 22.803], [-16.153, -0.492, 22.803], [-9.325, 1.363, 25.17], [-11.936, 0.32, 25.17], [-14.546, -0.724, 25.17], [-17.157, -1.767, 25.17], [-14.145, 2.059, 25.17], [-9.727, -1.419, 25.17], [-12.337, -2.463, 25.17]]}, "work_of_adhesion_is_capped": "The calculated work to part is larger than the metal's own work of cohesion, so the work of adhesion is the latter. The work to part is the interface's, and a margin of under about 0.1 J/m² doesn't settle which would break first.", "notes_on_the_results": {"known_limit": "The work to part is the strained film's, while the metal's surface energy is the unstrained one. The contact angle, the cap on the work of adhesion and any interface energy therefore mix the two, and may be biased where the strain changes the film's area by over 5%, as it does in this cell. The size of that bias wasn't calculated. There is no Hubbard U, and no spin unless the metal is a magnet, so the oxide's metal ions at the cut face may be poorly described. "}, "run_times": ["search of a film's placings with PET-MAD (84 atoms): 29 s on 16 vCPUs (AMD EPYC).", "r²SCAN+rVV10 relaxation of a slab, 5 runs (28 to 84 atoms): 36 to 261 s each on 16 vCPUs (AMD EPYC, Intel Xeon)."]}